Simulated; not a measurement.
{"formula": "TaRh3", "space_group": "Pm-3m", "property": "relaxed structure and ground state", "method": {"name": "MS2", "program": "VASP 6.6.1", "in_general": "The crystal is relaxed with density functional theory in VASP, a plane-wave PAW code, using MS2, a meta-GGA functional, with spin. DFT starts from a learned potential's guess (PET-MAD or PET-OMat) where that lies near the starting structure, and from the starting structure too where the guess goes far. A few collinear magnetic orders are tried wherever a moment survives, and the relaxation keeps the starting symmetry unless such an order lowers it. All this is at 0 K, for perfectly ordered crystals, without zero-point energy, spin–orbit coupling, a Hubbard U or long-range dispersion forces. VASP gives the energies, forces and stresses, and our own optimiser moves the atoms and the cell, with the stress corrected for the finite cutoff. In our tests, runs on one structure settled in states up to 0.17 eV per atom apart, and volumes were up to 8% too small."}, "structure": {"cell": {"a": 3.847}, "sites": [["Ta", "1a", 0, 0, 0], ["Rh", "3c", 0, 0.5, 0.5]], "relaxed_in": "MS2", "starting_structure": "a measured one from the Crystallography Open Database", "before_relaxation": {"space_group": "Pm-3m", "cell": {"a": 3.86}, "sites": [["Ta", "1a", 0, 0, 0], ["Rh", "3c", 0, 0.5, 0.5]]}}, "values": {"volume_Å3_per_atom": 14.23, "density_g_per_cm3": 14.28, "formation_energy_eV_per_atom": -0.643, "band_gap_eV": 0.0, "magnetic_order": "none"}, "measured": ["Measured at an unlisted temperature: a = 3.860 Å (Transactions of the American Institute of Mining, Metallurgical and Petroleum Engineers 215, 976, 1959; COD 1537859). The relaxed volume is 1.0% smaller."], "notes_on_the_results": {"notes": ["Relaxed TaRh₃: space group Pm-3m, 4 atoms in the primitive cell, 14.23 Å³ per atom, 14.28 g/cm³", "Neighbours: Ta has 12 Rh at 2.72 Å [cuboctahedron]. Rh has 4 Ta at 2.72 Å and 8 Rh at 2.72 Å [cuboctahedron]. The shortest Ta–Ta distance is 3.85 Å.", "Formation energy: −0.643 eV per atom, from bcc Ta (space group Im-3m) and fcc Rh (space group Fm-3m).", "Magnetism: no moments. No lower state came from starting with parallel spins.", "Band gap (MS2): none, so it is a metal. The density of states at the Fermi level, averaged over about 0.1 eV, is 0.41 per eV per atom."]}, "run_times": {"this_calculation": ["VASP, MS2 single point, 3 runs (4 atoms, light settings): from 31 s (500 k-points) to 62 s (500 k-points, spin-polarised) on 4 vCPUs, summing to 2.2 min.", "The learned potential PET-OMat, finite-difference Hessian to precondition DFT's relaxation, 2 runs (4 atoms): 6 to 7 s each on 4 vCPUs.", "VASP, MS2 relaxation (4 atoms, 500 k-points, 3 steps): 1.7 min on 4 vCPUs (AMD EPYC).", "VASP, MS2 relaxation (4 atoms, 2,048 k-points, 3 steps): 89 s on 16 vCPUs (AMD EPYC).", "VASP, MS2 single point with band energies (4 atoms, 686 k-points, bands at 85 k-points): 3.0 min on 4 vCPUs (AMD EPYC).", "Together these used 52 vCPU-minutes."]}}